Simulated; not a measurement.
{"formula": "YNiSiN", "space_group": "P4/nmm", "property": "relaxed structure and formation energy", "method": {"name": "r²SCAN", "program": "dft", "known_error": "On compounds other than oxides and halides in our tests, it missed measured formation enthalpies by 0.06 eV per atom and volumes by 1.6% on average. Its competing phases and elements may have used any of our builds. Put on one zero, their energies agreed within 0.13 meV per atom in nine of ten, but about one magnetic run in fifty ended in another state."}, "notes": ["A learned potential took the relaxation's first steps, and DFT finished it. No distortion of lower symmetry was looked for, except any that an order of spins or orbitals brings, so the crystal may be unstable against one.", "The hull is built from a list of measured and predicted phases of these elements, in the same method. Most of those were relaxed by a learned potential and then loosely by DFT, which in a few left the potential's cell as it was.", "In our tests the cohesive energies of 22 transition metals missed by 0.4 eV per atom on average, and a compound carries its elements' errors in proportion.", "The states at the Fermi level are averaged over about 0.1 eV.", "Our list of phases has no other structure of this formula, so none was compared."], "values": {"formation_energy_eV_per_atom": -1.245, "energy_above_hull_meV_per_atom": 21, "cohesive_energy_eV_per_atom": 5.8, "band_gap_eV": 0.0, "states_at_fermi_level_per_eV_per_atom": 0.4, "unenhanced_sommerfeld_coefficient_mJ_per_K2_per_mol_of_atoms": 0.93, "density_g_per_cm3": 5.82, "volume_Å3_per_atom": 13.53, "magnetic_order": "none", "dimensions_of_bonding": 3, "is_polar": false, "nearest_neighbours_Å": {"Si–N": 1.76, "Ni–Si": 2.24, "Y–N": 2.29}, "neighbours": {"Y": "5 N (1 at 2.29 and 4 at 2.58 Å), 4 Si at 2.99 Å, 4 Ni at 3.37 Å and 8 Y (4 at 3.60 and 4 at 3.63 Å)", "Ni": "4 Si at 2.24 Å and 4 Ni at 2.57 Å", "Si": "1 N at 1.76 Å, 4 Ni at 2.24 Å and 4 Y at 2.99 Å", "N": "1 Si at 1.76 Å and 5 Y (1 at 2.29 and 4 at 2.58 Å) [NSiY₅ octahedron, uneven bonds, angles 85 to 95°]"}, "shortest_distances_of_other_pairs_Å": {"Si–Si": 3.63}, "lowest_mixture_of_other_formulas": [{"formula": "YN", "space_group": "Fm-3m", "share_of_atoms": 0.28, "formation_energy_eV_per_atom": -1.959, "structure_is_from": "the Materials Project"}, {"formula": "YNi5Si3", "space_group": "Pnma", "share_of_atoms": 0.27, "formation_energy_eV_per_atom": -0.712, "structure_is_from": "the Materials Project"}, {"formula": "YNi2Si2", "space_group": "I4/mmm", "share_of_atoms": 0.25, "formation_energy_eV_per_atom": -0.873, "structure_is_from": "the Materials Project"}, {"formula": "Y3Si6N11", "space_group": "P4bm", "share_of_atoms": 0.2, "formation_energy_eV_per_atom": -1.534, "structure_is_from": "the Materials Project"}], "energy_above_that_mixture_meV_per_atom": 21}, "structure": {"origin_choice": 2, "cell": {"a": 3.633, "c": 8.199}, "sites": [["Y", "2c", 0.25, 0.25, 0.3459], ["Ni", "2a", 0.75, 0.25, 0], ["Si", "2c", 0.25, 0.25, 0.8398], ["N", "2c", 0.25, 0.25, 0.6255]], "relaxed_in": "r²SCAN", "before_relaxation": {"source": "a calculated one from the Alexandria database", "space_group": "P4/nmm", "origin_choice": 2, "cell": {"a": 3.652, "c": 8.262}, "sites": [["Y", "2c", 0.25, 0.25, 0.3467], ["Ni", "2a", 0.75, 0.25, 0], ["Si", "2c", 0.25, 0.25, 0.8383], ["N", "2c", 0.25, 0.25, 0.6249]]}}, "notes_on_the_results": {"notes": ["Through its 5 N, Y shares edges with 8 Y, and corners with 4 Y (Y–N–Y 170°). That count leaves out Ni and Si.", "The formation energy is relative to hcp Y (ferromagnetic in r²SCAN, unlike the real metal; the moments lower that metal by about 40 meV per Y atom), ferromagnetic fcc Ni, diamond Si and N₂ molecules.", "No lower state came from starting with parallel or opposed spins."]}, "run_times": {"relaxation_and_ground_state": ["The learned potential PET-OMat, first guess at the structure, which DFT may not use (8 atoms): 9 s on 4 vCPUs (AMD EPYC).", "r²SCAN single point, 11 runs: from 5 s (8 atoms, 300 k-points, light settings) to 33 s (16 atoms, 196 k-points, spin-polarised, light settings) on 4 vCPUs (AMD EPYC), summing to 2.5 min.", "r²SCAN single point, 2 runs (16 atoms, spin-polarised, light settings): 10 s (147 k-points) and 14 s (150 k-points) on 16 vCPUs (AMD EPYC).", "r²SCAN relaxation (8 atoms, 384 k-points, 6 steps): 15 s on 4 vCPUs (AMD EPYC).", "r²SCAN relaxation (8 atoms, 784 k-points, 4 steps): 9 s on 16 vCPUs (AMD EPYC).", "r²SCAN single point with band energies (8 atoms, 384 k-points, bands at 205 k-points): 14 s on 4 vCPUs (AMD EPYC).", "Together these used 21 vCPU-minutes."]}}